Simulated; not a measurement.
{"step": "Si–H + H₂O → Si–OH + H₂", "site": "a dangling bond on Si, backed by two N and one O", "place": "1.9 Å into the amorphous Si₄O₅N₂ from interface 1, Si(001) under Si₄O₅N₂", "stack": "Si₄O₅N₂ on Si(001)", "series": ["a molecule that takes the H off one passivated site (at H150, a dangling bond on Si, backed by two N and one O) in a stack of Si₄O₅N₂ on Si(001), by the molecule", "water at one passivated site (at H150, a dangling bond on Si, backed by two N and one O) in a stack of Si₄O₅N₂ on Si(001), by the passivant", "the step X–H + H₂O → X–OH + H₂ (X is the site's own atom), at the dangling bonds in a stack of Si₄O₅N₂ on Si(001)"], "model": "The clean cell has 236 atoms and is 11.5 × 11.5 Å in the plane. It repeats 18 Å of Si and 11 Å of amorphous Si₄O₅N₂, with no vacuum. In the plane the Si has r²SCAN's lattice constant (a = 5.444 Å). The film is one small, fully bonded network of about 2.4 g/cm³, which stands in for the glass. The channel's atoms with one, two and three bonds to O or N number 4, 4 and 1 at interface 1, and 4, 5 and 3 at interface 2. The cell is one of 48 networks that were annealed by switching bonds under a model of springs, with six H atoms on chosen sorts of site. The learned potential PET-MAD relaxed the lowest, and r²SCAN chose among eight for a low energy, a clean gap, a small field in the channel and a usual density. The cell was aged until 47 anneals and pushes with PET-MAD proposed nothing that r²SCAN put 0.01 eV lower. r²SCAN then relaxed its atoms and its period. A real interface has many local structures, and this is only one.", "method": "Plane-wave PAW DFT in our DFT code, with waves that fade out about a cutoff of 510 eV and end at 561, the one k-point (¼, ¼, ¼) and 0.01 eV of Gaussian smearing. A model of springs sketched routes for this step, with its possible partners and the sides from which they meet. A learned potential followed those, and proposed 4 routes. The meta-GGA r²SCAN took a single point at each one's top, and relaxed the ends of each, with all atoms free in a fixed lattice. It ran a climbing-image nudged elastic band of five inner images on 2 of them, and the one with about the lowest top is given, with a preference for the named bonds and for low ends. The screened hybrid HSE06 then relaxed that route's ends and band again. The values in the double range-separated hybrid HISS are single points on HSE06's structures. The values in r²SCAN+rVV10 and the GGA RPBE are single points on r²SCAN's structures. The periodic images of each stage's fitted dipole are removed by this study's own model of layered dielectrics. Every functional's start, top and end were solved with a search for lower electronic states. This is one step at one site of one model, and another mechanism can be lower. The energies have no vibrations, tunnelling or temperature.", "known_errors": "Against 10 measured activation energies of H₂'s reaction with dangling bonds and of the H's loss, with zero-point terms, HSE06 was 0.35 eV off on average (16% of their size). That missed our marks, but beat predicting no change between like cases. The others' mean misses were: HISS 0.36 eV (17%), r²SCAN 0.39 eV (18%). At the Si and Ge of a channel, its barriers counted from H₂ in the gas were on average 0.33 eV too low (21%), and its energies to free an H atom 0.48 eV too high (18%). Some of the measured barriers count from H₂ dissolved in the oxide, which could move that first error by 0.1 eV (6%) either way. Those are all in Si, SiGe, SiC or SiO₂, and no other material's, passivant's or step's energy was checked. In 162 cases drawn at random, a wider search from another seed found a top over 0.1 eV lower in r²SCAN for 11, by up to 1.05 eV (65% of its barrier). In 124 cases, VASP's r²SCAN barrier on the same structures differed by 0.01 eV on average (0.9%).", "conventions": "The reaction energy is the end's less the start's. Each is this route's own local minimum, with the reactants or the products side by side, and their lowest form can lie well under it. Atoms keep their numbers in the clean stack, but for added ones and the site's own H, which follow those, and z runs across the layers. Each near atom is given in one periodic image, so a bond may cross the cell's edge. An IAO charge is an atom's charge in our DFT code's intrinsic atomic orbitals.", "bonds_in_HSE06": {"broken": ["Si149–H237", "O238–H240"], "formed": ["Si149–O238", "H237–H240"]}, "barrier_eV": {"HSE06": 1.91, "HISS": 2.04, "r²SCAN": 1.83, "r²SCAN+rVV10": 1.81, "RPBE": 1.94}, "reverse_barrier_eV": {"HSE06": 2.43, "HISS": 2.62, "r²SCAN": 2.43, "r²SCAN+rVV10": 2.41, "RPBE": 2.35}, "reaction_energy_eV": {"HSE06": -0.52, "HISS": -0.58, "r²SCAN": -0.6, "r²SCAN+rVV10": -0.61, "RPBE": -0.4}, "eV over the neutral passivated site alone and H₂O in the gas": {"start": {"HSE06": -0.22, "HISS": -0.25, "r²SCAN": -0.38, "r²SCAN+rVV10": -0.57, "RPBE": -0.01}, "top": {"HSE06": 1.69, "HISS": 1.79, "r²SCAN": 1.45, "r²SCAN+rVV10": 1.24, "RPBE": 1.94}, "end": {"HSE06": -0.73, "HISS": -0.83, "r²SCAN": -0.98, "r²SCAN+rVV10": -1.17, "RPBE": -0.41}}, "agreement_of_the_functionals": {"spread_of_the_barrier": "0.23 eV, or 12% of HSE06's barrier", "all_give_the_reaction_energy_one_sign": true}, "paths": {"HSE06": {"distance_along_it_angstrom": [0.0, 1.89, 4.19, 6.69, 8.66, 10.52, 12.12], "uncorrected_energy_eV": [0.0, 0.21, 1.91, 0.27, -0.26, -0.49, -0.52], "lengths_angstrom": {"Si149–H237": [1.46, 1.46, 1.72, 3.61, 4.44, 4.55, 4.3], "Si149–O238": [4.01, 3.22, 1.8, 1.63, 1.62, 1.62, 1.62], "H237–H240": [2.25, 2.21, 0.95, 0.74, 0.74, 0.74, 0.74], "O238–H240": [0.96, 0.96, 1.26, 2.12, 2.37, 2.66, 3.25]}}, "r²SCAN": {"distance_along_it_angstrom": [0.0, 2.17, 4.1, 5.92, 8.26, 10.79, 11.97], "uncorrected_energy_eV": [0.0, 0.25, 1.83, 0.57, -0.33, -0.59, -0.6], "lengths_angstrom": {"Si149–H237": [1.46, 1.45, 1.71, 3.07, 4.4, 4.75, 4.33], "Si149–O238": [3.96, 3.05, 1.82, 1.64, 1.62, 1.62, 1.62], "H237–H240": [2.27, 2.06, 0.96, 0.73, 0.74, 0.74, 0.74], "O238–H240": [0.96, 0.96, 1.26, 2.02, 2.31, 2.7, 3.26]}}}, "hydrogen's_vibrations_in_r²SCAN": {"moving_atoms_with_all_others_held": ["H237", "H240"], "harmonic_modes_per_cm": {"start": [383, 815, 951, 1144, 2303, 3663], "top": ["1054i", 607, 1078, 1222, 1785, 2213], "end": [111, 139, 168, 258, 291, 4407]}, "zero_point_energy_to_add_eV": {"barrier": {"H": -0.146, "D": -0.103}, "reverse_barrier": {"H": 0.095, "D": 0.067}, "reaction_energy": {"H": -0.241, "D": -0.17}}}, "rates": {"about": "Estimates as (kT/h) exp(−barrier/kT), with any zero-point term above, and with no entropy or tunnelling. They are for atoms that already lie as at that end, so the supply of a reactant isn't in them. A barrier under 0.15 eV has none, nor has a path with no top between its ends, or an end that is held or that lies over a dip. The isotope ratio is from the harmonic partition functions of the modes above. An error of 0.1 eV is a factor of 18 at 125 °C, and of 6 at 400 °C.", "forward at 125 °C": {"log10_per_second": {"HSE06": -9.4, "HISS": -11.1, "r²SCAN": -8.4, "r²SCAN+rVV10": -8.1, "RPBE": -9.8}, "spread_in_decades": 3.0, "rate_over_that_with_D_for_every_moving_H": 4.0}, "forward at 400 °C": {"log10_per_second": {"HSE06": -0.1, "HISS": -1.0, "r²SCAN": 0.5, "r²SCAN+rVV10": 0.7, "RPBE": -0.3}, "spread_in_decades": 1.7, "rate_over_that_with_D_for_every_moving_H": 2.5}, "reverse at 125 °C": {"log10_per_second": {"HSE06": -19.0, "HISS": -21.4, "r²SCAN": -19.0, "r²SCAN+rVV10": -18.8, "RPBE": -18.0}, "spread_in_decades": 3.4, "rate_over_that_with_D_for_every_moving_H": 1.3}, "reverse at 400 °C": {"log10_per_second": {"HSE06": -5.8, "HISS": -7.2, "r²SCAN": -5.8, "r²SCAN+rVV10": -5.6, "RPBE": -5.2}, "spread_in_decades": 2.0, "rate_over_that_with_D_for_every_moving_H": 1.6}}, "electrons_in_HSE06": {"gap of Si, eV": 1.13, "start": {"iao_charges": {"H237": -0.16, "O238": -0.81, "H239": 0.4, "H240": 0.39, "Si149": 1.39}}, "top": {"iao_charges": {"H237": -0.19, "O238": -0.79, "H239": 0.4, "H240": 0.3, "Si149": 1.56}}, "end": {"iao_charges": {"H237": 0.01, "O238": -0.84, "H239": 0.42, "H240": -0.01, "Si149": 1.67}}}, "ends_in_HSE06": {"start": [{"atom": "H237", "bonds_angstrom": {"Si149": 1.464}}, {"atom": "O238", "bonds_angstrom": {"H239": 0.961, "H240": 0.961}, "bond_angles_degrees": [106.0]}, {"atom": "H239", "bonds_angstrom": {"O238": 0.961}}, {"atom": "H240", "bonds_angstrom": {"O238": 0.961}}, {"atom": "Si149", "bonds_angstrom": {"H237": 1.464, "O197": 1.623, "N126": 1.736, "N128": 1.774}, "bond_angles_degrees": [103.6, 107.4, 108.9, 108.9, 109.3, 118.4]}], "end": [{"atom": "H237", "bonds_angstrom": {"H240": 0.744}}, {"atom": "O238", "bonds_angstrom": {"H239": 0.957, "Si149": 1.617}, "bond_angles_degrees": [118.4]}, {"atom": "H239", "bonds_angstrom": {"O238": 0.957}}, {"atom": "H240", "bonds_angstrom": {"H237": 0.744}}, {"atom": "Si149", "bonds_angstrom": {"O197": 1.617, "O238": 1.617, "N126": 1.736, "N128": 1.764}, "bond_angles_degrees": [104.8, 105.6, 106.7, 107.6, 112.1, 120.1]}]}, "near_atoms_in_HSE06_angstrom": {"start": {"H240": [-0.39, -1.2, 1.47], "H237": [0.6, 0.18, 0.0], "O238": [-0.43, -2.15, 1.3], "Si149": [1.61, 0.39, -1.04], "H239": [-0.8, -2.24, 0.42], "O197": [0.75, 0.29, -2.42], "O190": [0.08, 0.7, 2.46], "O196": [2.54, -0.01, 1.64], "N126": [2.26, 1.99, -0.9], "O215": [-0.14, 3.02, -0.11], "Si161": [1.67, 1.11, 2.4], "O223": [-2.12, 1.98, -1.35], "N128": [2.94, -0.75, -0.79], "Si175": [1.46, 3.05, 0.16], "O218": [1.74, 2.56, 1.69], "Si160": [-1.12, 3.26, -1.37], "Si179": [3.47, -1.04, 0.81], "Si111": [0.24, 0.1, -3.98], "Si170": [-0.84, 0.81, 3.79], "H146": [1.47, -2.27, 3.38], "Si165": [3.84, 2.25, -1.51], "O217": [-0.94, -0.67, 4.48], "N132": [-2.06, -4.14, -0.36], "Si178": [4.15, -0.68, -1.97], "O191": [-4.22, -2.39, 0.04], "N131": [4.21, 0.95, -2.52], "Si147": [-1.66, -5.04, 1.17], "H144": [-4.25, -1.92, 2.79], "O186": [-1.58, -4.66, 2.75]}, "top, those over 0.1 Å from the start": {"H240": [0.0, 0.0, 0.0], "H237": [0.25, 0.92, -0.01], "O238": [0.53, -1.11, -0.26], "Si149": [1.5, 0.23, -0.96], "H239": [0.25, -1.76, -0.93], "N126": [2.21, 1.88, -0.84], "H144": [-4.32, -1.99, 2.84]}, "end, those over 0.1 Å from the start": {"H240": [-1.97, -1.62, 1.36], "H237": [-1.27, -1.42, 1.54], "O238": [0.5, 0.02, 0.02], "H239": [-0.4, 0.33, -0.12], "O197": [0.82, 0.32, -2.5]}}, "other_routes_in_r²SCAN": ["Its top lies 0.17 eV over the given one's."], "run_times": ["r²SCAN relaxation in our DFT code (236 atoms): 60 s on 16 vCPUs (AMD EPYC).", "r²SCAN single point with a search for lower states in our DFT code, 4 runs (236 to 239 atoms): 93 to 141 s each on 16 vCPUs (AMD EPYC, Intel Xeon).", "sketches of the reaction's routes from a model of springs: 3 s on 2 vCPUs (AMD EPYC).", "searches for saddles and their ends with a learned potential, and not DFT (239 atoms): 245 s on one shared H100.", "r²SCAN single point in our DFT code, 4 runs (239 atoms): 34 to 59 s each on 16 vCPUs (AMD EPYC, Intel Xeon).", "r²SCAN relaxation of a reaction's end in our DFT code, 8 runs (239 atoms): 64 to 137 s each on 16 vCPUs (AMD EPYC, Intel Xeon).", "r²SCAN elastic band in our DFT code, 2 runs (239 atoms): 2,225 to 2,323 s each on 16 vCPUs (Intel Xeon).", "HSE06 relaxation in our DFT code (236 atoms): 245 s on 16 vCPUs (AMD EPYC).", "HSE06 single point with a search for lower states in our DFT code, 4 runs (236 to 239 atoms): 27 to 30 s each on one H200.", "HSE06 relaxation of a reaction's end in our DFT code, 2 runs (239 atoms): 15 to 18 s each on one H200.", "HSE06 elastic band in our DFT code (239 atoms): 141 s on one H200.", "HISS single point with a search for lower states in our DFT code, 4 runs (236 to 239 atoms): 42 to 70 s each on one H200.", "RPBE single point with a search for lower states in our DFT code, 4 runs (236 to 239 atoms): 59 to 90 s each on 16 vCPUs (AMD EPYC, Intel Xeon).", "r²SCAN+rVV10 single point with a search for lower states in our DFT code, 4 runs (236 to 239 atoms): 99 to 316 s each on 16 vCPUs (AMD EPYC, Intel Xeon).", "r²SCAN displacements of hydrogen in our DFT code, 3 runs (239 atoms): 243 to 333 s each on 16 vCPUs (AMD EPYC, Intel Xeon)."]}